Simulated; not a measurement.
{"formula": "Ca2Co2SiC", "space_group": "Immm", "property": "band gap", "method": {"name": "HSE06, without phonons or spin–orbit coupling", "program": "dft", "known_error": "In our tests HSE06 closed several narrow gaps, of up to 0.3 eV, and an optical one of 0.75 eV. A zero can also be false where the real crystal has a lower symmetry."}, "notes": ["The remaining notes are on the crystal's structure and ground state.", "r²SCAN puts the magnetic metals Cr, Fe and Co too low in energy beside many of their compounds, so one that has been made can seem unstable, most of all where that element is among its competing phases."], "values": {"band_gap_eV": 0.0}, "structure": {"cell": {"a": 3.826, "b": 5.958, "c": 8.878}, "sites": [["Ca", "4i", 0, 0, 0.3107], ["Co", "4g", 0, 0.2071, 0], ["Si", "2b", 0, 0.5, 0.5], ["C", "2d", 0.5, 0, 0.5]], "relaxed_in": "r²SCAN", "starting_structure": "a calculated one, made by putting other elements into a structure from the Materials Project or the Crystallography Open Database and relaxing it with the learned potential PET-OMat"}, "ground_state": {"method": "r²SCAN", "program": "dft", "energy_above_hull_meV_per_atom": 10, "band_gap_eV": 0.0, "magnetic_order": "none"}, "run_times": {"this_property": ["HSE06 single point with band energies (6 atoms, 135 k-points, bands at 8 k-points): 87 s on 16 vCPUs (AMD EPYC)."]}}